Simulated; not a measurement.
{"formula": "K3BiPu3Se8", "space_group": "R-3m", "property": "altermagnetism and spin splitting", "method": {"name": "r²SCAN+rVV10", "program": "dft", "known_error": "Its classing of a given order agreed with a second analysis for all 137 antiferromagnets in our tests, so it is as sure as the calculated order and structure."}, "notes": ["The values leave out spin–orbit coupling.", "The remaining notes are on the crystal's structure and ground state.", "A partly filled 5f shell has several states in r²SCAN, and a calculation can end in one that is up to 0.1 eV per atom above the lowest, with another gap and another ranking of the magnetic orders.", "The moments on plutonium are the spins alone, without the orbital moment, which opposes the spin and is usually as large or larger. The real moments on plutonium, and their order, may be quite different, or they may vanish. With five 5f electrons plutonium's real moment is about 1 μB at most, and with six it is zero, so a larger spin here doesn't mean a larger real moment.", "r²SCAN puts the filled 5f levels of plutonium too high and the empty ones too low, which can close a gap.", "r²SCAN+rVV10 can give a metal moments that are too large, or that the real one lacks, and can choose the wrong order."], "values": {"is_altermagnet": false, "largest_spin_moment_within_a_sphere_μB": 4.66}, "structure": {"cell": {"a": 8.447, "c": 22.73}, "sites": [["K", "9d", 0.5, 0, 0.5], ["Bi", "3a", 0, 0, 0], ["Pu", "9e", 0.5, 0, 0], ["Se", "6c", 0, 0, 0.2638], ["Se", "18h", 0.1624, 0.8376, 0.5968]], "relaxed_in": "r²SCAN+rVV10", "starting_structure": "a calculated one from the Alexandria database"}, "ground_state": {"method": "r²SCAN+rVV10", "program": "dft", "energy_above_hull_meV_per_atom": 22, "magnetic_order": "antiferromagnetic"}, "notes_on_the_results": {"notes": ["In the calculated order, spins are parallel out to 7.32 Å, and opposed in all of the Pu–Pu pairs at 7.96 Å and in none at 8.45 Å. The real crystal's pattern can be another.", "It isn't an altermagnet, since a translation takes one spin's atoms to the other's, which makes the two spins' bands the same at every k-point. None of the orders that were searched is one."]}}